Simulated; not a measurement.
{"series": "dissociative adsorption, as the crystal changes (reaction: SbCl₃(g) → SbCl₂* + Cl*; face: (110); cover of the other sites: H; site: two bonded surface atoms)", "what_changes": "the crystal", "about": "These values are gathered from the members' own records, and the series may have further members that aren't given here. A pair of members is compared in the methods that have both. The methods disagree on it if two put it in opposite orders, each by more than any stated margin, and it's otherwise too close to tell if one is within that margin. Signs are counted likewise. A percentage is null where the mean size is within the margin. Agreement between methods doesn't show that they're right.", "quantities": [{"quantity": "the reaction energy, in eV", "methods_and_checks": ["Plane-wave PAW DFT on slabs in the DFT code, with no zero-point terms. A learned potential proposed the structures, r²SCAN+rVV10 converged them, and any other method is a single point on those. This sort of step missed our check against measurements. Against 3 measured activation energies of hydrides' and HCl's sticking on Si(001) and Ge(001), with zero-point terms added and the lowest of our mechanisms for each, r²SCAN+rVV10 was off by 0.33 eV on average (98% of their mean size), and too low in each. On the same structures the error was 0.26 eV (77%) in HSE06-D3(BJ), 0.21 eV (62%) in rev-vdW-DF2, 0.19 eV (57%) in RPBE. An apparent activation energy of sticking is only a rough measure of the saddle's energy from the gas. RPBE has no dispersion term, so can put a state that dispersion binds, as it does a large adsorbed molecule, far too high. The methods' agreement is therefore also counted without it. A value “on a cluster” is a hybrid's on the slab, corrected to the named method on a cluster that is cut from it, and so isn't independent of that hybrid's."], "members": [{"member": "Ge, at two bonded surface atoms (bare Ge and bare Ge)", "r²SCAN+rVV10": -2.17, "HSE06-D3(BJ)": -2.47, "rev-vdW-DF2": -1.79, "RPBE": -0.86}, {"member": "Si, at two bonded surface atoms (bare Si and bare Si)", "r²SCAN+rVV10": -2.9, "CCSD(T) on a cluster": -3.1, "HSE06-D3(BJ)": -3.17, "rev-vdW-DF2": -2.67, "RPBE": -1.67, "ωB97M-V on a cluster": -3.1}], "agreement": {"margin": 0.03, "all methods but RPBE and CCSD(T) on a cluster and ωB97M-V on a cluster": {"on_each_member's_sign": {"agree": 2, "disagree": 0}, "on_each_pair's_order": {"agree": 1, "disagree": 0}}, "all methods": {"on_each_member's_sign": {"agree": 2, "disagree": 0}, "on_each_pair's_order": {"agree": 1, "disagree": 0}}, "HSE06-D3(BJ) against r²SCAN+rVV10": {"on_each_member's_sign": {"agree": 2, "disagree": 0}, "on_each_pair's_order": {"agree": 1, "disagree": 0}, "mean_difference": -0.285, "mean_absolute_difference_as_percent_of_the_mean_size": 11.2, "mean_absolute_difference_in_changes_between_members_as_percent_of_their_mean_size": 4.1}, "rev-vdW-DF2 against r²SCAN+rVV10": {"on_each_member's_sign": {"agree": 2, "disagree": 0}, "on_each_pair's_order": {"agree": 1, "disagree": 0}, "mean_difference": 0.305, "mean_absolute_difference_as_percent_of_the_mean_size": 12.0, "mean_absolute_difference_in_changes_between_members_as_percent_of_their_mean_size": 20.5}, "RPBE against r²SCAN+rVV10": {"on_each_member's_sign": {"agree": 2, "disagree": 0}, "on_each_pair's_order": {"agree": 1, "disagree": 0}, "mean_difference": 1.27, "mean_absolute_difference_as_percent_of_the_mean_size": 50.1, "mean_absolute_difference_in_changes_between_members_as_percent_of_their_mean_size": 11.0}}}]}